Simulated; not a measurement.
{"formula": "V6FeCo", "space_group": "Pm-3", "property": "magnetic moments under pressure", "method": {"name": "r²SCAN, from cells of slightly less and more volume with the shape and atoms relaxed, at 0 K", "program": "dft", "known_error": "In our tests of r²SCAN on three strongly magnetic metals, the net moment's fall with pressure was within 12% of the measured one in two of them, but three times too small in YFe₂, and in 29 crystals whose d ln m/d ln V was 1 or more, another meta-GGA found no magnetic order in half, and typically differed by a factor of two in the rest."}, "notes": ["The remaining notes are on the crystal's structure and ground state.", "r²SCAN puts the magnetic metals Cr, Fe and Co too low in energy beside many of their compounds, so one that has been made can seem unstable, most of all where that element is among its competing phases.", "r²SCAN can give a metal moments that are too large, or that the real one lacks, and can choose the wrong order."], "values": {"log_moment_slope_with_log_volume": 6.78, "hydrostatic_bulk_modulus_GPa": 204}, "structure": {"cell": {"a": 4.626}, "sites": [["V", "6f", 0.2496, 0, 0.5], ["Fe", "1a", 0, 0, 0], ["Co", "1b", 0.5, 0.5, 0.5]], "relaxed_in": "r²SCAN", "starting_structure": "a calculated one from the Open Quantum Materials Database"}, "ground_state": {"method": "r²SCAN", "program": "dft", "energy_above_hull_meV_per_atom": 4, "magnetic_order": "antiferromagnetic"}, "notes_on_the_results": {"notes": ["With 2% less and more volume (steps of 0.02 in ln V), and the shape and atoms relaxed, in the same magnetic order, the pressure changes by +4.24 and −3.91 GPa, which is a bulk modulus of 204 GPa.", "The integral of the spin density's size, which is 0.26 μB per atom, changes by −14.71% when squeezed and by +12.41% when stretched, so d ln m/d ln V is 6.78."]}, "run_times": {"this_property": ["r²SCAN relaxation in a fixed cell, 3 runs (16 atoms, 432 k-points, spin-polarised, 3 steps): 22 to 31 s each on 16 vCPUs (AMD EPYC), summing to 77 s."]}}